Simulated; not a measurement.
{"formula": "Ti4IrAg", "space_group": "P4/mmm", "property": "surface energy and work function", "of": {"face": "(1 0 0)", "termination": "half a plane of Ti2Ag, with Ti2Ir at 1.51 Å beneath it as cut"}, "method": {"name": "r²SCAN on a slab", "program": "dft", "known_error": "In our r²SCAN tests, work functions were 0.2 eV too low on average and up to 0.7 (37 faces of 16 crystals), and five elements' mean surface energies within 21% of measurement; compounds' are untested."}, "notes": ["The surface stress is rough: in our test on one face of a metal, it went from 0.8 to 1.9 N/m with the mesh and the thickness.", "The cut leaves half of one plane on each side, and a face that ends in a whole plane can have very different values.", "The slab is bare and stoichiometric. A learned potential (PET-OMat) chose its cut and starting positions, from which r²SCAN relaxed it. A reconstruction may have been missed, and no other thickness was tried.", "The values leave out spin–orbit coupling."], "values": {"surface_energy_J_per_m2": 2.29, "work_function_eV": 3.38, "tensile_surface_stress_averaged_over_directions_N_per_m": 2.7, "outer_atoms_move_out_from_slab_middle_A": {"Ti": -0.09, "Ag": -0.03}}, "structure": {"cell": {"a": 3.016, "c": 10.746}, "sites": [["Ti", "2g", 0, 0, 0.3178], ["Ti", "2h", 0.5, 0.5, 0.1507], ["Ir", "1a", 0, 0, 0], ["Ag", "1d", 0.5, 0.5, 0.5]], "relaxed_in": "r²SCAN", "starting_structure": "a calculated one from the Open Quantum Materials Database", "slab": {"atoms": 60, "thickness_A": 15.1, "surface_cell": {"a": 3.02, "b": 21.49, "gamma": 90.0}}}, "ground_state": {"method": "r²SCAN", "program": "dft", "energy_above_hull_meV_per_atom": 30, "magnetic_order": "none"}, "notes_on_the_results": {"notes": ["The cut breaks 27.8 Ti–Ti (2.79 to 3.24 Å), 12.3 Ti–Ag (2.90 Å), 12.3 Ti–Ir (2.68 Å), 3.1 Ag–Ag (3.02 Å) and 3.1 Ir–Ir (3.02 Å) bonds per nm², for the two new faces together.", "Another cut of this face gives 2.41 J/m², as the mean of its two sides."]}, "run_times": {"this_property": ["The learned potential PET-OMat, first guess at the structure, which DFT may not use (6 atoms): 7 s on 4 vCPUs (AMD EPYC).", "The learned potential PET-OMat, screening and relaxations of candidate slabs, 3 runs (at most 112 atoms): from 46 s (1 face) to 3.3 min (14 faces) on 16 vCPUs, summing to 5.2 min.", "r²SCAN relaxation in a fixed cell (6 atoms, 144 k-points, cell with vacuum, 4 steps): 10 s on 4 vCPUs (AMD EPYC).", "r²SCAN relaxation in a fixed cell, 4 runs (cell with vacuum): from 10 s (12 atoms, 72 k-points, 5 steps) to 77 s (60 atoms, 24 k-points, 5 steps) on 16 vCPUs (AMD EPYC), summing to 3.3 min.", "r²SCAN single point, 5 runs: from 17 s (6 atoms, 2,268 k-points) to 42 s (6 atoms, 2,070 k-points) on 4 vCPUs, summing to 2.7 min.", "r²SCAN single point, 5 runs: from 16 s (12 atoms, 1,134 k-points) to 74 s (30 atoms, 108 k-points, cell with vacuum) on 16 vCPUs (AMD EPYC), summing to 3.3 min.", "Together these used 3.4 vCPU-hours.", "These runs were for 5 cuts of its faces together."]}}